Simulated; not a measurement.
{"series": "Capture at the levels of Ti_Hf–Zr_Hf in monoclinic HfO₂", "what_changes": "the charge", "about": "These values are gathered from the members' own records, and the series may have further members that aren't given here. A pair of members is compared in the methods that have both. The methods disagree on it if two put it in opposite orders, each by more than any stated margin, and it's otherwise too close to tell if one is within that margin. Signs are counted likewise. A percentage is null where the mean size is within the margin. Agreement between methods doesn't show that they're right.", "quantities": [{"quantity": "the level above the valence band, in eV", "methods_and_checks": ["DFT, in supercells of 120 to 224 sites, with the screened hybrid HSE06, r²SCAN with 1/ε∞ of exact exchange (DD-r²SCAN), the middle-range hybrid HISS and plain r²SCAN. Each has its own band edges and its own curves, along the line between the two charges' minima. A small v is a vacancy. HSE06's levels passed their lab check, missing 55 measured ones, mostly in Si, Ge and GaN, by 0.13 eV on average (10% of the gap), while HISS's and r²SCAN's failed it. HSE06's differences within a host missed by 0.14 eV, nearly their own mean size, its only three in oxides were about 0.4 eV too shallow, and no gate oxide or silicon nitride was checked."], "members": [{"member": "(+1/0)", "note": "Its own record has further notes.", "HSE06": 0.31, "DD-r²SCAN": 0.78, "HISS": 0.81}, {"member": "(0/-1)", "HSE06": 3.72, "DD-r²SCAN": 4.03, "HISS": 3.89, "r²SCAN": 3.29}, {"member": "(-1/-2)", "HSE06": 5.28, "DD-r²SCAN": 5.64, "HISS": 5.84, "r²SCAN": 4.4}], "agreement": {"margin": 0.03, "all methods": {"on_each_member's_sign": {"agree": 3, "disagree": 0}, "on_each_pair's_order": {"agree": 3, "disagree": 0}}, "DD-r²SCAN against HSE06": {"on_each_member's_sign": {"agree": 3, "disagree": 0}, "on_each_pair's_order": {"agree": 3, "disagree": 0}, "mean_difference": 0.38, "mean_absolute_difference_as_percent_of_the_mean_size": 12.2, "mean_absolute_difference_in_changes_between_members_as_percent_of_their_mean_size": 3.2}, "HISS against HSE06": {"on_each_member's_sign": {"agree": 3, "disagree": 0}, "on_each_pair's_order": {"agree": 3, "disagree": 0}, "mean_difference": 0.41, "mean_absolute_difference_as_percent_of_the_mean_size": 13.2, "mean_absolute_difference_in_changes_between_members_as_percent_of_their_mean_size": 7.8}, "r²SCAN against HSE06": {"on_each_member's_sign": {"agree": 2, "disagree": 0}, "on_each_pair's_order": {"disagree": 0}, "mean_difference": -0.655, "mean_absolute_difference_as_percent_of_the_mean_size": 14.6, "mean_absolute_difference_in_changes_between_members_as_percent_of_their_mean_size": 28.8}}}, {"quantity": "the mean of the two charges' relaxation energies, in eV", "methods_and_checks": ["DFT, in supercells of 120 to 224 sites, with the screened hybrid HSE06, r²SCAN with 1/ε∞ of exact exchange (DD-r²SCAN), the middle-range hybrid HISS and plain r²SCAN. Each has its own band edges and its own curves, along the line between the two charges' minima. A small v is a vacancy. These missed their lab check: 20 in HSE06, mostly in GaN, were too large by 0.17 eV on average (53% of their mean), as an offset and not a factor, though changes within a host were good to 28%."], "members": [{"member": "(+1/0)", "note": "Its own record has further notes. HSE06's, DD-r²SCAN's and HISS's rest on an extended curve.", "HSE06": 1.18, "DD-r²SCAN": 1.34, "HISS": 1.45}, {"member": "(0/-1)", "HSE06": 1.03, "DD-r²SCAN": 1.07, "HISS": 1.14, "r²SCAN": 0.9}, {"member": "(-1/-2)", "note": "r²SCAN's rests on an extended curve.", "HSE06": 0.86, "DD-r²SCAN": 0.93, "HISS": 1.01, "r²SCAN": 0.65}], "agreement": {"margin": 0.03, "all methods": {"on_each_member's_sign": {"agree": 3, "disagree": 0}, "on_each_pair's_order": {"agree": 3, "disagree": 0}}, "DD-r²SCAN against HSE06": {"on_each_member's_sign": {"agree": 3, "disagree": 0}, "on_each_pair's_order": {"agree": 3, "disagree": 0}, "mean_difference": 0.09, "mean_absolute_difference_as_percent_of_the_mean_size": 8.8, "mean_absolute_difference_in_changes_between_members_as_percent_of_their_mean_size": 37.5}, "HISS against HSE06": {"on_each_member's_sign": {"agree": 3, "disagree": 0}, "on_each_pair's_order": {"agree": 3, "disagree": 0}, "mean_difference": 0.177, "mean_absolute_difference_as_percent_of_the_mean_size": 17.3, "mean_absolute_difference_in_changes_between_members_as_percent_of_their_mean_size": 50.0}, "r²SCAN against HSE06": {"on_each_member's_sign": {"agree": 2, "disagree": 0}, "on_each_pair's_order": {"disagree": 0}, "mean_difference": -0.17, "mean_absolute_difference_as_percent_of_the_mean_size": 18.0, "mean_absolute_difference_in_changes_between_members_as_percent_of_their_mean_size": 47.1}}}, {"quantity": "the classical barrier to capturing an electron, in eV, where the level is in the gap and the curves give one under 2.5", "methods_and_checks": ["DFT, in supercells of 120 to 224 sites, with the screened hybrid HSE06, r²SCAN with 1/ε∞ of exact exchange (DD-r²SCAN), the middle-range hybrid HISS and plain r²SCAN. Each has its own band edges and its own curves, along the line between the two charges' minima. A small v is a vacancy. These missed their lab check: half of 16 in HSE06 were 0.12 to 2.3 eV where the measured activation energy is under 0.09, so a high one doesn't show that the real capture is slow."], "members": [{"member": "(+1/0)", "note": "Its own record has further notes. HSE06's is over 2.5."}, {"member": "(0/-1)", "note": "r²SCAN's rests on an extended curve.", "r²SCAN": 0.05}, {"member": "(-1/-2)", "note": "DD-r²SCAN's rests on an extended curve.", "HSE06": 0.05, "DD-r²SCAN": 0.0, "HISS": 0.02, "r²SCAN": 0.08}]}, {"quantity": "the classical barrier to capturing a hole, in eV, where the level is in the gap and the curves give one under 2.5", "methods_and_checks": ["DFT, in supercells of 120 to 224 sites, with the screened hybrid HSE06, r²SCAN with 1/ε∞ of exact exchange (DD-r²SCAN), the middle-range hybrid HISS and plain r²SCAN. Each has its own band edges and its own curves, along the line between the two charges' minima. A small v is a vacancy. These missed their lab check: half of 16 in HSE06 were 0.12 to 2.3 eV where the measured activation energy is under 0.09, so a high one doesn't show that the real capture is slow."], "members": [{"member": "(+1/0)", "note": "Its own record has further notes. HSE06's, DD-r²SCAN's and HISS's rest on an extended curve.", "DD-r²SCAN": 0.05, "HISS": 0.07}, {"member": "(0/-1)"}, {"member": "(-1/-2)", "note": "HSE06's is over 2.5."}]}]}